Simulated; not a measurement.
{"formula": "C2H4CdCl2N4", "space_group": "P2_1/c", "property": "band gap", "method": {"name": "HSE06, without phonons or spin–orbit coupling, but for the values that name the coupling", "program": "dft"}, "notes": ["HSE06's band edges were sought on its k-mesh, at points where the ground state's bands lie at or near their edges, and where its own levels pointed to a narrower gap. So a place that symmetry doesn't fix is usually taken from those bands, and is only rough.", "Coordinates of k are in the reciprocal axes of the conventional cell."], "values": {"band_gap_eV": 5.68, "gap_type": "indirect", "valence_top_at": "near k = (0.41, 0.35, −0.28)", "conduction_bottom_at": "near k = (0, 0.39, 0)", "least_direct_gap_eV": 5.72, "least_direct_gap_at": "near k = (0, 0.22, 0)", "band_gap_with_spin_orbit_eV": 5.68}, "structure": {"cell": {"a": 6.73, "b": 8.959, "c": 11.732, "beta": 116.37}, "sites": [["Cd", "4e", 0.2269, 0.0971, 0.4736], ["C", "4e", 0.222, 0.1806, 0.1919], ["C", "4e", 0.2489, 0.031, 0.0422], ["N", "4e", 0.215, 0.1681, 0.0803], ["N", "4e", 0.2266, 0.0174, 0.9247], ["N", "4e", 0.2241, 0.1994, 0.291], ["N", "4e", 0.299, 0.5881, 0.6168], ["H", "4e", 0.2002, 0.1073, 0.8674], ["H", "4e", 0.2549, 0.5822, 0.3936], ["H", "4e", 0.3113, 0.5843, 0.7062], ["H", "4e", 0.3127, 0.6897, 0.5832], ["Cl", "4e", 0.199, 0.5568, 0.1525], ["Cl", "4e", 0.3442, 0.6564, 0.9037]], "relaxed_in": "r²SCAN+rVV10", "starting_structure": "a measured one from the Crystallography Open Database"}, "ground_state": {"method": "r²SCAN+rVV10", "program": "dft", "energy_above_hull_meV_per_atom": 83, "band_gap_eV": 4.75, "magnetic_order": "none"}, "notes_on_the_results": {"notes": ["Spin–orbit coupling doesn't change the gap in r²SCAN on this structure, and so is taken not to change HSE06's."], "on_the_method": {"known_error": "In our tests on ten ionic halides to which it gave 4 to 6 eV, HSE06 was 1.1 to 2.6 eV narrower than the measured band gap."}}, "run_times": {"this_property": ["HSE06 single point with band energies (52 atoms, 12 k-points, bands at 10 k-points): 75 s on 16 vCPUs (Intel Xeon).", "r²SCAN single point, 2 runs (52 atoms): 10 s (16 k-points) and 15 s (72 k-points) on 16 vCPUs (AMD EPYC).", "r²SCAN single point with band energies, 3 runs (52 atoms, 16 k-points): from 20 s (bands at 35 k-points) to 36 s (bands at 69 k-points) on 16 vCPUs, summing to 81 s.", "r²SCAN+SOC single point with band energies (52 atoms, 16 k-points, with a search for the band edges over many further k-points): 41 s on 16 vCPUs (AMD EPYC).", "Together these used 59 vCPU-minutes.", "Of these, the runs added for a study of the band edges with spin–orbit coupling (methods run: r²SCAN, r²SCAN+SOC) used 39 vCPU-minutes.", "A calculation may also rest on runs that weren't added for it."]}}